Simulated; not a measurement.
{"formula": "AgNbO3", "space_group": "Pm-3m", "property": "elastic stiffness", "method": {"name": "r²SCAN, from the stresses under strains of about 1% with the atoms relaxed, at 0 K", "program": "dft", "known_error": "In our tests of r²SCAN on semiconductors and insulators without moments, the bulk modulus was typically 6% from the measured one (167 crystals), and the shear modulus 4%, mostly too high (57)."}, "notes": ["The constants are the independent ones, in Voigt's notation.", "The first three moduli are a polycrystal's, as Hill's means of Reuss's and Voigt's bounds, and they give the sound speeds and the Debye temperature. The hydrostatic bulk modulus is a single crystal's, in the limit of zero pressure. The minimum conductivity is Cahill's estimate of what vibrations alone would carry in the same solid fully disordered, at high temperature, and isn't the crystal's.", "An elastically stable crystal can still have unstable vibrations.", "The remaining notes are on the crystal's structure and ground state.", "A real form can lie above another if it is made at high pressure or temperature. DFT can also misrank two forms, as r²SCAN puts rutile above anatase, and hcp Co above bcc.", "r²SCAN puts Cu's and Ag's filled d levels too high, so such a compound's gap is typically 0.8 to 1.5 eV too narrow, and can close."], "values": {"bulk_modulus_GPa": 213, "shear_modulus_GPa": 92.5, "young_modulus_GPa": 242, "poisson_ratio": 0.31, "elastically_stable": true, "elastic_constants_GPa": {"C11": 425, "C12": 107, "C44": 63.3}, "density_g_per_cm3": 6.65, "hydrostatic_bulk_modulus_GPa": 213, "bulk_modulus_bounds_GPa": [213, 213], "shear_modulus_bounds_GPa": [83.4, 102], "universal_anisotropy_index": 1.1, "bulk_over_shear_modulus": 2.3, "young_moduli_along_x_y_z_GPa": [382, 382, 382], "linear_compressibilities_along_x_y_z_per_TPa": [1.57, 1.57, 1.57], "longitudinal_sound_speed_km_per_s": 7.11, "transverse_sound_speed_km_per_s": 3.73, "mean_sound_speed_km_per_s": 4.17, "debye_temperature_K": 536, "minimum_lattice_thermal_conductivity_W_per_m_K": 1.5}, "measured": ["Measured on AgNbO3 (phase not stated): density 6.8 g/cm³ (theoretical (X-ray) density).", "Measured on AgNbO3 (perovskite type): density 6.782 g/cm³ (X-ray cell volume)."], "structure": {"cell": {"a": 3.961}, "sites": [["Ag", "1a", 0, 0, 0], ["Nb", "1b", 0.5, 0.5, 0.5], ["O", "3c", 0, 0.5, 0.5]], "relaxed_in": "r²SCAN", "starting_structure": "a calculated one from the Materials Project"}, "ground_state": {"method": "r²SCAN", "program": "dft", "energy_above_hull_meV_per_atom": 45, "magnetic_order": "none"}, "notes_on_the_results": {"notes": ["The remaining notes are on the crystal's structure and ground state.", "The crystal lies 45 meV per atom above another structure of this formula, one built by analogy in space group C2/m.", "Another structure of this formula, a measured one (COD 1100916) in space group Pbcm, lies 29 meV per atom below the crystal."]}, "run_times": {"this_property": ["r²SCAN relaxation in a fixed cell for the elastic constants, 2 runs (5 atoms, 250 k-points, 1 step): 7 s each on 4 vCPUs (AMD EPYC)."]}}